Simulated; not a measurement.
{"formula": "La3Rh2Ga9", "space_group": "Immm", "property": "optical response and colour of a metal", "method": {"name": "r²SCAN", "program": "dft", "known_error": "In our tests on 21 metals, its reflectance near 633 nm missed the measured one by 4 percentage points in the median, but by 19 to 28 in copper, TiN and AuAl₂, and in an earlier test by 38 in VN."}, "notes": ["The spectrum is that of independent particles, without local fields or spin–orbit coupling. The free electrons' damping isn't calculated, but taken as 0.1 eV. The transitions between bands are smeared by 0.1 eV, and their lifetimes, which would smooth peaks and dips, are left out.", "A reflectance is a flat surface's at normal incidence, and the colour is that of its mirror reflection in daylight. They and ε are means over polarisations. The film is free-standing and has that mean ε, and the sunlight is AM1.5G. The sphere is far smaller than the wavelength, and a value for a range is a mean over photon energy. The dip is the lowest clear local minimum from 390 to 750 nm, and its place is only rough.", "r²SCAN misplaces the f levels of La, so the transitions from or to them are unreliable.", "The lowest plasmon is taken as the first energy at which ε₁ rises through zero with an ε₂ under 2, or under 5 if that zero is sharp. The strongest peak of energy loss can lie far higher. Over 8 eV ε₁ often grazes zero, so the plasmon can be many eV wide, and another zero could have counted. Its energy hasn't been tested against measurement."], "structure": {"cell": {"a": 4.358, "b": 9.598, "c": 12.875}, "sites": [["La", "2a", 0, 0, 0], ["La", "4i", 0, 0, 0.3013], ["Rh", "4h", 0, 0.1835, 0.5], ["Ga", "2d", 0.5, 0, 0.5], ["Ga", "8l", 0, 0.2802, 0.1309], ["Ga", "8l", 0, 0.3594, 0.3452]], "relaxed_in": "r²SCAN", "starting_structure": "a calculated one from the Alexandria database"}, "values": {"unscreened_plasma_energy_of_free_electrons_eV": 2.68, "least_unscreened_plasma_energy_over_polarisations_eV": 2.51, "polarisation_of_plasmon_and_onset": "along a", "lowest_plasmon_eV": 14.06, "interband_onset_eV": null, "reflectance_percent": {"450 nm": 55, "550 nm": 58, "633 nm": 54, "650 nm": 55}, "permittivity_at_633_nm": {"ε1": 5.1, "ε2": 25}, "dip_in_reflectance": {"wavelength_nm": 630, "reflectance_percent": 54}, "interband_ε2": {"0.5 eV": 39, "0.75 eV": 27, "1 eV": 35, "1.25 eV": 36, "1.5 eV": 35, "2 eV": 25, "3 eV": 15, "5 eV": 10}, "colour_CIELAB": {"L*": 80, "a*": -3, "b*": 2, "C*": 4}, "sunlight_absorbed_by_an_opaque_piece_percent": 43, "daylight_through_a_10_nm_film_percent": 17, "width_of_hyperbolic_range_eV": 0.0, "absorption_of_a_small_sphere_in_water_um2_per_um3": {"400 to 700 nm": 13, "700 to 1350 nm": 3.5}, "mean_interband_ε2_from_800_to_2500_nm": 33}, "ground_state": {"method": "r²SCAN", "program": "dft", "energy_above_hull_meV_per_atom": 63, "magnetic_order": "none"}, "notes_on_the_results": {"notes": ["The free electrons' plasma energy is 2.68 eV (3.0 along a, 2.5 along b and 2.6 along c). The plasmon is given for light polarised along a, where the crystal conducts best. That polarisation's ε₁ first rises through zero at 0.58 eV, but with an ε₂ of 38 that is too damped to count as a plasmon. The lowest zero that is sharp, or has little loss, is the plasmon at 14.06 eV.", "Up to 8 eV, the mean ε₂ of the transitions between bands has a local peak of 36 at 1.2 eV. For light polarised along a, the ε₂ of the transitions between bands is already over 1 at 0.3 eV, the lowest energy that is looked at, so no onset is given. A clear window, in which it stays under 1 just above the plasmon, is looked for only where the plasmon lies under 5 eV.", "At 633 nm, depending on the polarisation, it reflects 52% along a, 55% along b and 56% along c, a contrast of 3 points by the unrounded values.", "The absorption of a small sphere of it in water has no strong, clear peak between 0.5 and 5 eV, but rises to 53 μm² per μm³ by 5 eV. The sphere's plasmon needs ε₁ near −3.5 and a small ε₂.", "From 3.28 eV to 3.95 eV, ε₁ is negative for one polarisation and positive for another, and that is the widest of several such stretches. But to count as hyperbolic it has to be larger in size than ε₂ in both, and no such range is 0.05 eV wide. Within that stretch it comes nearest at 3.54 eV, where ε is −0.15 + 13i along a, 1.6 + 13i along b and −1.6 + 13i along c."]}, "run_times": {"this_property": ["r²SCAN single point with independent-particle optics (14 atoms, 288 k-points, 144-point k-mesh for the optics, 217 bands, k·p interpolation between the k-points): 58 s on 16 vCPUs (AMD EPYC)."]}}